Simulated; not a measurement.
{"material": "Pm-3m YPt₃(100) on Pmmn Cu₃Sn(001)", "family": "joints between two conductors", "design": {"substrate": "Cu3Sn", "film": "YPt3", "fit": 1}, "method": "One abrupt interface between two stoichiometric slabs in vacuum, at 0 K, with the film strained to the substrate. Indices are on the axes of each space group's standard setting. Each crystal was relaxed beforehand in r²SCAN+rVV10 in VASP. The learned potential PET-MAD ranked its faces and endings, and with D3 chose the arrangement, and but for magnetic metals and some other magnets set the film's thinning and inner displacements and each slab's far face, which DFT holds as they are. r²SCAN+rVV10 in our DFT code (PAW, 480 eV, dipole correction) relaxed up to 6 Å on each side of the interface, and the same atoms of each slab alone, for up to three pairs of endings. The values are those of the pair with the highest work of separation less the cost of its two cuts, which is the potential's less what the bare slabs gain in DFT.", "check_against_measurements": {"summary": "The works were compared with published values for 30 pairs. The 6 pairs of solid elements, whose values rest on estimated surface energies, were 0.27 J/m² off (root mean square), but the 24 of a metal on a carbide, nitride or boride, mostly measured as liquid drops and then raised by 28% (the median by which the solid metals' calculated surface energies exceed their liquids' measured surface tensions), were 1.3 J/m² too high on average, and their differences hardly beat predicting none (1.15 against 1.26 J/m²). The work functions of 41 faces, nearly all of elements, were 0.31 eV off, and 0.11 eV too low on average. Works between other compounds, and the distance, are unchecked. About a fifth of the library was added after this comparison: most of its magnets, ordered alloys and semimetals, every crystal of over 24 atoms, and those with Pr, Nd or a noble gas.", "properties": {"work of separation": {"bar": "missed, with an error in a change of 1.18 J/m², against a bar of 0.45 and 1.44 for predicting no change", "least_change_taken_as_resolved": "1.45 J/m²"}, "contact potential": {"bar": "missed, with an error in a change of 0.41 eV, against a bar of 0.30 and 0.82 for predicting no change", "least_change_taken_as_resolved": "0.45 eV"}}}, "warnings": ["Nothing tests how far the two crystals would react in time, or whether this interface could be grown. Other faces, endings or oxygen contents can give very different values."], "substrate": {"formula": "Cu3Sn", "space_group": "Pmmn", "lattice_lengths_A": [4.282, 5.459, 4.757], "face": "(001)", "cells_in_the_ending": 1, "outer_planes_before_relaxing": "CuSn, Cu₂ at 0.9 Å, Cu₂ at 2.4 Å", "on_the_relaxed_bare_face": "each element's outermost atom lies at a depth of 0.0 Å for Sn and 0.5 Å for Cu", "bare_work_function_eV": 4.64}, "film": {"formula": "YPt3", "space_group": "Pm-3m", "lattice_lengths_A": [4.088, 4.088, 4.088], "face": "(100)", "cells_in_the_ending": 1, "outer_planes_before_relaxing": "Pt₂, YPt at 2.0 Å", "on_the_relaxed_bare_face": "each element's outermost atom lies at a depth of 0.0 Å for Pt and 1.9 Å for Y", "note": "The lattice lengths are the unstrained crystal's, and the bare levels the strained film's.", "bare_work_function_eV": 5.33}, "fit": "4 cells of YPt₃(100) on 3 of Cu₃Sn(001), with [010] along [100], in 70.1 Å² and 120 atoms; the film is strained by +4.7% and +0.2% in the plane and −2.3% along its normal", "values": {"work_of_separation_J_per_m2": 3.26, "shortest_distance_across_A": 2.49, "contact_potential_eV": 0.7}, "standard_errors": {}, "definitions": {"work_of_separation_J_per_m2": "The energy to part the interface into two relaxed slabs, with the film still strained.", "shortest_distance_across_A": "The shortest distance between an atom of the substrate and one of the film.", "contact_potential_eV": "The film's work function less the substrate's, on the bare faces that join."}, "search": ["the learned potential PET-MAD, with D3's dispersion, relaxed 32 placings of 2 pairs of endings, and has a work of separation of 3.37 J/m² for this one", "Cu₃Sn ends, before relaxing and in one cell of its face, in CuSn, Cu₂ at 0.9 Å, Cu₂ at 2.4 Å", "YPt₃ ends, before relaxing and in one cell of its face, in Pt₂, YPt at 2.0 Å"], "other_endings": ["in the same DFT with YPt₃ ending in YPt, Pt₂ at 2.0 Å, which ranks 0.55 J/m² behind: contact potential −0.78 eV and work of separation 2.70 J/m², with a bare work function of 3.86 eV for YPt₃ and Pt–Cu nearest across (its joined cell's furthest atom, of Pt, moved 0.39 Å)"], "bonding": "shortest distance across 2.49 Å (Pt–Cu, the film's atom first); contacts within 1.17 times their covalent radii and 0.7 Å of both atoms' shortest: Pt–Cu 21.4 per nm² at 2.49–2.77 Å, Pt–Sn 17.1 per nm² at 2.53–3.13 Å", "structure": {"cell_A": [[4.282, 0.0, 0.0], [0.0, 16.378, 0.0], [0.0, 0.0, 38.4]], "symbols": "Sn Cu Cu Cu Cu Cu Cu Sn Sn Cu Cu Cu Cu Cu Cu Sn Sn Cu Cu Cu Cu Cu Cu Sn Sn Cu Cu Cu Cu Cu Cu Sn Sn Cu Cu Cu Cu Cu Cu Sn Sn Cu Cu Cu Cu Cu Cu Sn Sn Cu Cu Cu Cu Cu Cu Sn Sn Cu Cu Cu Cu Cu Cu Sn Sn Cu Cu Cu Cu Cu Cu Sn Y Pt Pt Pt Y Pt Pt Pt Y Pt Pt Pt Y Pt Pt Pt Y Pt Pt Pt Y Pt Pt Pt Y Pt Pt Pt Y Pt Pt Pt Y Pt Pt Pt Y Pt Pt Pt Y Pt Pt Pt Y Pt Pt Pt", "substrate_atoms": 72, "positions_from_the_learned_potential_A": [[2.14, 0.0, 6.88], [2.14, 2.73, 7.29], [4.28, 4.07, 7.81], [0.0, 1.39, 7.81], [2.14, 4.15, 9.33], [2.14, 1.31, 9.33], [4.28, 0.0, 9.95], [0.0, 2.73, 10.18], [2.14, 0.0, 11.69], [2.14, 2.73, 11.87], [0.0, 4.08, 12.57], [0.0, 1.38, 12.57], [2.14, 4.11, 14.05], [2.14, 1.35, 14.05], [4.27, 0.03, 14.76], [0.01, 2.73, 14.95], [2.13, 0.06, 16.51], [2.12, 2.73, 17.26], [4.23, 4.08, 17.25], [4.24, 1.38, 17.25], [2.55, 4.43, 19.29], [2.53, 1.04, 19.28], [0.33, 16.2, 19.17], [0.49, 2.74, 19.47], [2.14, 5.46, 6.88], [2.14, 8.19, 7.29], [4.28, 9.53, 7.81], [0.0, 6.85, 7.81], [2.14, 9.61, 9.33], [2.14, 6.77, 9.33], [4.28, 5.46, 9.95], [0.0, 8.19, 10.18], [2.14, 5.46, 11.69], [2.14, 8.19, 11.87], [0.0, 9.54, 12.57], [0.0, 6.84, 12.57], [2.14, 9.57, 14.05], [2.14, 6.81, 14.05], [4.27, 5.43, 14.76], [0.0, 8.18, 14.83], [2.12, 5.4, 16.51], [2.14, 8.17, 16.47], [4.25, 9.43, 17.19], [0.03, 6.91, 17.15], [2.11, 9.58, 18.66], [2.29, 6.98, 18.67], [0.34, 5.65, 19.17], [4.18, 8.36, 19.85], [2.14, 10.92, 6.88], [2.14, 13.65, 7.29], [4.28, 14.99, 7.81], [0.0, 12.31, 7.81], [2.14, 15.07, 9.33], [2.14, 12.23, 9.33], [4.28, 10.92, 9.95], [0.0, 13.65, 10.18], [2.14, 10.92, 11.69], [2.14, 13.65, 11.87], [0.0, 15.0, 12.57], [0.0, 12.3, 12.57], [2.14, 15.03, 14.05], [2.14, 12.27, 14.05], [4.27, 10.92, 14.72], [0.0, 13.66, 14.83], [2.11, 10.92, 16.41], [2.14, 13.67, 16.48], [0.03, 14.92, 17.17], [4.25, 12.4, 17.19], [2.27, 14.86, 18.68], [2.11, 12.25, 18.67], [0.03, 10.92, 19.09], [4.18, 13.49, 19.84], [1.19, 2.74, 31.52], [3.33, 0.69, 31.24], [1.19, 0.69, 29.43], [3.33, 2.74, 29.41], [1.18, 2.74, 27.4], [3.33, 0.69, 27.38], [1.13, 0.63, 25.39], [3.25, 2.74, 25.46], [1.03, 2.74, 23.52], [3.21, 0.69, 23.45], [0.95, 0.86, 21.41], [3.03, 2.73, 21.43], [1.19, 15.02, 31.52], [3.33, 12.97, 31.24], [1.19, 12.97, 29.43], [3.33, 15.02, 29.41], [1.18, 15.02, 27.4], [3.33, 12.97, 27.38], [1.23, 13.01, 25.41], [3.3, 15.02, 25.36], [1.12, 14.97, 23.24], [3.42, 12.95, 23.51], [1.91, 12.86, 21.26], [3.09, 15.5, 21.16], [1.19, 10.93, 31.52], [3.33, 8.88, 31.24], [1.19, 8.88, 29.43], [3.33, 10.93, 29.41], [1.18, 10.92, 27.4], [3.33, 8.88, 27.38], [1.23, 8.84, 25.41], [3.42, 10.93, 25.47], [1.39, 10.93, 23.46], [3.42, 8.91, 23.51], [1.91, 9.0, 21.26], [3.81, 10.93, 21.52], [1.19, 6.83, 31.52], [3.33, 4.78, 31.24], [1.19, 4.78, 29.43], [3.33, 6.83, 29.41], [1.18, 6.83, 27.4], [3.33, 4.78, 27.38], [1.14, 4.85, 25.39], [3.3, 6.83, 25.36], [1.12, 6.88, 23.24], [3.21, 4.79, 23.44], [0.95, 4.62, 21.41], [3.09, 6.35, 21.16]], "relaxed_positions_A": [[2.14, 0.0, 6.88], [2.14, 2.73, 7.29], [4.28, 4.07, 7.81], [0.0, 1.39, 7.81], [2.14, 4.15, 9.33], [2.14, 1.31, 9.33], [4.28, 0.0, 9.95], [0.0, 2.73, 10.18], [2.14, 0.0, 11.69], [2.14, 2.73, 11.87], [0.0, 4.08, 12.57], [0.0, 1.38, 12.57], [2.14, 4.11, 14.05], [2.14, 1.35, 14.05], [4.29, 0.03, 14.75], [0.0, 2.73, 15.01], [2.16, 0.08, 16.52], [2.18, 2.73, 17.38], [4.29, 4.1, 17.33], [4.29, 1.37, 17.33], [2.52, 4.44, 19.34], [2.52, 1.02, 19.34], [0.31, 16.17, 19.26], [0.49, 2.73, 19.57], [2.14, 5.46, 6.88], [2.14, 8.19, 7.29], [4.28, 9.53, 7.81], [0.0, 6.85, 7.81], [2.14, 9.61, 9.33], [2.14, 6.77, 9.33], [4.28, 5.46, 9.95], [0.0, 8.19, 10.18], [2.14, 5.46, 11.69], [2.14, 8.19, 11.87], [0.0, 9.54, 12.57], [0.0, 6.84, 12.57], [2.14, 9.57, 14.05], [2.14, 6.81, 14.05], [4.29, 5.43, 14.75], [0.01, 8.18, 14.88], [2.16, 5.38, 16.52], [2.15, 8.17, 16.5], [4.26, 9.43, 17.24], [0.06, 6.9, 17.23], [2.12, 9.59, 18.69], [2.28, 6.97, 18.71], [0.31, 5.67, 19.26], [4.15, 8.37, 19.89], [2.14, 10.92, 6.88], [2.14, 13.65, 7.29], [4.28, 14.99, 7.81], [0.0, 12.31, 7.81], [2.14, 15.07, 9.33], [2.14, 12.23, 9.33], [4.28, 10.92, 9.95], [0.0, 13.65, 10.18], [2.14, 10.92, 11.69], [2.14, 13.65, 11.87], [0.0, 15.0, 12.57], [0.0, 12.3, 12.57], [2.14, 15.03, 14.05], [2.14, 12.27, 14.05], [4.27, 10.92, 14.7], [0.01, 13.66, 14.88], [2.11, 10.92, 16.41], [2.15, 13.67, 16.51], [0.06, 14.94, 17.23], [4.26, 12.41, 17.24], [2.28, 14.87, 18.72], [2.12, 12.25, 18.69], [0.05, 10.92, 19.13], [4.15, 13.47, 19.89], [1.17, 2.74, 31.54], [3.31, 0.69, 31.26], [1.17, 0.69, 29.45], [3.31, 2.74, 29.43], [1.16, 2.74, 27.42], [3.31, 0.69, 27.4], [1.11, 0.62, 25.41], [3.23, 2.74, 25.47], [1.01, 2.74, 23.56], [3.2, 0.68, 23.46], [0.92, 0.83, 21.48], [2.98, 2.73, 21.47], [1.17, 15.02, 31.54], [3.31, 12.97, 31.26], [1.17, 12.97, 29.45], [3.31, 15.02, 29.43], [1.16, 15.02, 27.42], [3.31, 12.97, 27.4], [1.2, 13.01, 25.44], [3.28, 15.02, 25.39], [1.1, 14.96, 23.31], [3.38, 12.96, 23.52], [1.86, 12.78, 21.28], [3.05, 15.45, 21.22], [1.17, 10.93, 31.54], [3.31, 8.88, 31.26], [1.17, 8.88, 29.45], [3.31, 10.93, 29.43], [1.16, 10.92, 27.42], [3.31, 8.88, 27.4], [1.2, 8.84, 25.44], [3.41, 10.93, 25.48], [1.38, 10.93, 23.52], [3.38, 8.89, 23.52], [1.86, 9.07, 21.28], [3.85, 10.93, 21.56], [1.17, 6.83, 31.54], [3.31, 4.78, 31.26], [1.17, 4.78, 29.45], [3.31, 6.83, 29.43], [1.16, 6.83, 27.42], [3.31, 4.78, 27.4], [1.11, 4.85, 25.41], [3.28, 6.83, 25.39], [1.1, 6.89, 23.3], [3.2, 4.79, 23.46], [0.92, 4.64, 21.48], [3.05, 6.39, 21.22]], "largest_force_eV_per_A": 0.028}, "run_times": ["structure search with the learned potential PET-MAD and D3 (120 atoms): 160 s on 16 vCPUs (AMD EPYC).", "r²SCAN+rVV10 relaxation of a slab in our DFT code, 5 runs (48 to 120 atoms): 110 to 822 s each on 16 vCPUs (Intel Xeon).", "r²SCAN+rVV10 single point of a slab in our DFT code, 5 runs (48 to 120 atoms): 53 to 944 s each on 16 vCPUs (AMD EPYC, Intel Xeon)."]}